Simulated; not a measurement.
{"formula": "LiP4N7", "space_group": "Pmn2_1", "property": "electric field gradients and quadrupole couplings", "method": {"name": "r²SCAN", "program": "dft", "known_error": "In our tests on 74 crystals, 83 quadrupole couplings of various elements lay typically 10% from the measured ones, and within 25% four times in five, though small ones can be far off."}, "notes": ["The gradients are for atoms at rest. Vzz is the tensor's principal value of largest size. A coupling is the size of eQVzz/h, for the isotope's tabulated quadrupole moment Q (Stone, IAEA, INDC(NDS)-0833, 2021). A site's number counts its element's sites in the structure's order.", "The remaining notes are on the crystal's structure and ground state.", "The gap in r²SCAN is typically 20 to 30% too narrow, by our tests."], "caution": "The crystal's structure or ground state is in some doubt; see the notes after the results.", "values": {"sites": {"Li": {"Vzz_1e21_V_per_m2": 0.182, "asymmetry": 0.18, "isotope": "7Li", "quadrupole_coupling_size_MHz": 0.176, "highest_NQR_line_MHz": 0.089}, "P1": {"Vzz_1e21_V_per_m2": 6.24, "asymmetry": 0.15}, "P2": {"Vzz_1e21_V_per_m2": -5.52, "asymmetry": 0.77}, "N1": {"Vzz_1e21_V_per_m2": 6.26, "asymmetry": 0.74, "Vzz_axis": "along a", "isotope": "14N", "quadrupole_coupling_size_MHz": 3.09, "highest_NQR_line_MHz": 2.89}, "N2": {"Vzz_1e21_V_per_m2": 5.53, "asymmetry": 0.44, "Vzz_axis": "at 27° to its shortest bond (to P)", "isotope": "14N", "quadrupole_coupling_size_MHz": 2.74, "highest_NQR_line_MHz": 2.35}, "N3": {"Vzz_1e21_V_per_m2": 5.64, "asymmetry": 0.51, "Vzz_axis": "at 24° to its shortest bond (to P)", "isotope": "14N", "quadrupole_coupling_size_MHz": 2.79, "highest_NQR_line_MHz": 2.45}, "N4": {"Vzz_1e21_V_per_m2": -9.04, "asymmetry": 0.12, "Vzz_axis": "at 84° to its shortest bond (to P)", "isotope": "14N", "quadrupole_coupling_size_MHz": 4.47, "highest_NQR_line_MHz": 3.48}}}, "structure": {"cell": {"a": 12.015, "b": 4.908, "c": 4.646}, "sites": [["Li", "2a", 0, 0.1631, 0], ["P", "4b", 0.1185, 0.6672, 0.2453], ["P", "4b", 0.2497, 0.8228, 0.7168], ["N", "2a", 0, 0.7664, 0.1336], ["N", "4b", 0.1371, 0.7338, 0.5767], ["N", "4b", 0.1401, 0.3528, 0.1636], ["N", "4b", 0.2175, 0.8682, 0.0733]], "relaxed_in": "r²SCAN", "starting_structure": "a calculated one from the Alexandria database"}, "ground_state": {"method": "r²SCAN", "program": "dft", "energy_above_hull_meV_per_atom": 17, "magnetic_order": "none"}, "notes_on_the_results": {"notes": ["By Löwdin's projections, N1's p orbital along the axis of Vzz holds 1.29 electrons, and the two across it 1.65 each on average; N3's p orbital along the axis of Vzz holds 1.30 electrons, and the two across it 1.64 each on average; N4's p orbital along the axis of Vzz holds 1.77 electrons, and the two across it 1.35 each on average. These counts move charge from anions to cations, so they compare only between sites with like neighbours, and to about 0.03 electron. In our tests such counts followed large changes of a gradient, but not always those of about 10%.", "The remaining notes are on the crystal's structure and ground state.", "The crystal lies 17 meV per atom above another structure of this formula, one built by analogy with a form of NaP₄N₇, in space group C2/c."]}, "run_times": {"this_property": ["r²SCAN single point with electric field gradients (24 atoms, 128 k-points): 23 s on 4 vCPUs (Intel Xeon).", "r²SCAN single point (24 atoms, 128 k-points): 57 s on 4 vCPUs (Intel Xeon).", "Together these used 5.3 vCPU-minutes."]}}